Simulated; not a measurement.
{"formula": "La2GeI2", "space_group": "R-3m", "property": "effective masses", "method": {"name": "r²SCAN+rVV10 without spin–orbit coupling or phonons, as the bare bands' conductivity masses, averaged over each edge's carriers at 300 K", "program": "The DFT code and BoltzTraP2 26.3.1", "known_error": "In our tests against HSE06 with spin–orbit coupling, r²SCAN's mean masses were 8% off for the electrons of 12 semiconductors and 13% off for the holes of nine, which were mostly too light."}, "notes": ["A carrier's mass is the harmonic mean over directions.", "The distance to the next band is the least at one k-point, among the states within 0.1 eV of the edge.", "Spin–orbit coupling on its heavy atoms can change the masses markedly.", "Spin–orbit coupling splits a degenerate valence top, and can make the holes' density-of-states mass lighter.", "Values are capped at 50 mₑ. A heavier mass is only rough, and the interpolation's noise can make it far too light.", "Coordinates of k are in the reciprocal axes of the conventional cell."], "caution": "Some of these results are doubtful; see the notes after them.", "structure": {"cell": {"a": 4.47, "c": 32.493}, "sites": [["La", "6c", 0, 0, 0.3851], ["Ge", "3a", 0, 0, 0], ["I", "6c", 0, 0, 0.2183]], "relaxed_in": "r²SCAN+rVV10", "starting_structure": "a measured one from the Crystallography Open Database"}, "values": {"electron_mass_mₑ": 0.48, "electron_masses_by_direction_mₑ": {"in the ab plane": 0.32, "along c": "over 50"}, "electron_density_of_states_mass_mₑ": 2.6, "effective_density_of_conduction_states_at_300_K_per_cm3": 1e+20, "conduction_bottom_at": "zone-boundary point k = (0.5, 0, 0.5)", "distance_to_the_next_conduction_band_eV": 1.55, "hole_mass_mₑ": 1.2, "hole_masses_by_direction_mₑ": {"in the ab plane": 0.84, "along c": 16}, "hole_density_of_states_mass_mₑ": 6.4, "effective_density_of_valence_states_at_300_K_per_cm3": 4.1e+20, "valence_top_at": "Γ", "distance_to_the_next_valence_band_eV": 0.0}, "ground_state": {"method": "r²SCAN+rVV10", "program": "dft", "energy_above_hull_meV_per_atom": 0, "magnetic_order": "none"}, "notes_on_the_results": {"notes": ["Electrons, whose edge lies at the zone-boundary point k = (0.5, 0, 0.5): 0.32 mₑ in the ab plane and 60 along c, with a harmonic mean of 0.48. Their density-of-states mass, with all bands and valleys, is 2.58 mₑ. At the edge's own wavevector, the next band lies 1.63 eV higher. Among the states within 0.1 eV of the edge, that vertical distance falls to about 1.55 eV.", "The valence band comes within 0.02 eV of its top at the zone-boundary point k = (0.5, 0, 0.5) too.", "Two bands meet at the valence top.", "HSE06 puts a band edge in another valley, so the masses may differ from these.", "The remaining notes are on the crystal's structure and ground state.", "At its size, the gap in r²SCAN+rVV10 is typically 20 to 40% too narrow, by our tests, and can be under half the real one."]}, "run_times": {"this_property": ["r²SCAN+rVV10 single point with band energies (5 atoms, 121 k-points, bands at 48 k-points): 9 s on 4 vCPUs (AMD EPYC).", "r²SCAN+rVV10 single point with band energies, 5 runs (5 atoms, 121 k-points): from 8 s (bands at 247 k-points) to 13 s (bands at 320 k-points) on 16 vCPUs, summing to 50 s.", "BoltzTraP2, band interpolation and Boltzmann transport (5 atoms, 4 bands, 778 irreducible k-points): 33 s on 4 vCPUs (Intel Xeon).", "Together these used 16 vCPU-minutes."]}}